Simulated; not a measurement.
{"material": "ZnO with Ca on 25% of the cation sites, as a (0001) film at -1% biaxial strain", "wanted": "its permittivity, stiffness and piezoelectric constants", "series": ["ZnO with 12 X on cation sites, in a cell of 48 formula units, as a film at -1% strain: the element X changes", "ZnO with n Ca on cation sites, in a cell of 48 formula units, as a film at -1% strain: the number n changes", "ZnO with 12 Ca on cation sites, in a cell of 48 formula units, as a film: the strain changes"], "method": "Plane-wave PAW DFT in our DFT code, at 0 K, in a neutral periodic cell of 48 formula units, Zn36Ca12O48, with a smooth cutoff centred at 570 eV (510 in HSE06). Structures were searched with the learned potential PET-MAD, and relaxed on the forces of r²SCAN+rVV10. The cations are in one fixed quasi-random arrangement. The film is a bulk cell with no surfaces, whose plane is held at this strain from the same composition's stress-free wurtzite phase (positive is tensile). Its height is free. Values in r²SCAN, PBEsol and LDA are each relaxed again in that functional, on its own lattice. Gaps are between the last filled and the first empty level on four k-points that include Γ, after a search for lower electronic states, and HSE06's are on the r²SCAN+rVV10 structures. Optical permittivities and Born charges are by perturbation theory, on k-points that our DFT code refines. The ions' harmonic response, the stiffness and the Berry phases are by finite differences on a shifted 2×2×2 k-mesh.", "definitions": "Permittivities are relative and at fixed strain, stiffnesses are at fixed field, and piezoelectric constants are the proper ones. All are those of one domain, with no part from moving walls, hopping defects or a change of phase. Axis 3 is c, from a cation to the anion that it bonds along c, and the tensors are averaged about it. d33f = e33/C33 and e31f = e31 − e33·C13/C33 are a clamped film's, kt² = e33²/(e33² + ε₀·ε33·C33), and the sound speed is the longitudinal one at open circuit. Stiffnesses are the slopes of the stress in the strained state, and C13 is that of σ3. The effective polar frequency is that at which one vibration with all the Born charges' strength would give the ions' part of the permittivity. The shifts are means along axis 3, for a field or a strain along it, and linearity is tested only there. Coordinations are Hoppe's effective ones.", "known_errors": ["Mean errors of r²SCAN+rVV10 against measurements at room temperature, with marks that were set beforehand: undoped wurtzites' stiffness, 5% on 15 values (mark 10%); undoped wurtzites' piezoelectric constants, 17% on 6 values (mark 20%); undoped wurtzites' static permittivity, 8% on 5 values (mark 15%); d33 in wurtzite alloys other than AlScN, 57% on 4 values (mark 30%), which misses; their gain in d33, 37% on 6 changes with doping (mark 50%); wurtzites' optical permittivity, 12% on 11 values (mark 10%) and 37% on 5 changes with doping (mark 50%), which misses.", "For ZnO and its alloys alone, the sizes were off by these amounts: static permittivity +12 to +18% (2 values); constants e +9 to +43% (3 values); constants d +71 to +122% (2 values); stiffness −19 to +14% (5 values); optical permittivity +13 to +20% (7 values).", "Most alloys' measured values are films' or resonators', and laboratories differ by up to about half, so that error may not all be the method's. Strained films, GaN's piezoelectric constants and hosts other than AlN, GaN and ZnO weren't checked against measurements.", "Against denser k-meshes, in three alloys, the semilocal permittivities, stiffnesses and e33 moved by 0.2% at most, and the shears' e by under 2%.", "In 8 polar cells VASP, along our DFT code's patterns of shifts, differed on average by 12.6% in the ions' part of ε33, 1.2% in e33 and 0.3% in C33.", "In 12 nitride alloys, the standard deviation between two or three quasi-random arrangements was 0 to 8% in e33, 1 to 12% in d33f and 0 to 5% in ε33."], "phases": {"wurtzite": {"static_permittivity_33": {"r²SCAN+rVV10": 9.83, "r²SCAN": 9.87, "PBEsol": 10.45, "LDA": 9.95}, "static_permittivity_11": {"r²SCAN+rVV10": 8.23, "r²SCAN": 8.29, "PBEsol": 8.93, "LDA": 8.49}, "optical_permittivity_33": {"r²SCAN+rVV10": 3.97, "r²SCAN": 3.93, "PBEsol": 4.44, "LDA": 4.37}, "optical_permittivity_11": {"r²SCAN+rVV10": 3.92, "r²SCAN": 3.89, "PBEsol": 4.37, "LDA": 4.3}, "e33_C_per_m2": {"r²SCAN+rVV10": 1.68, "r²SCAN": 1.57, "PBEsol": 1.48, "LDA": 1.61}, "e31_C_per_m2": {"r²SCAN+rVV10": -0.68, "r²SCAN": -0.66, "PBEsol": -0.65, "LDA": -0.67}, "e15_C_per_m2": {"r²SCAN+rVV10": -0.51, "r²SCAN": -0.48, "PBEsol": -0.47, "LDA": -0.51}, "d33f_pm_per_V": {"r²SCAN+rVV10": 11.52, "r²SCAN": 10.53, "PBEsol": 9.87, "LDA": 10.17}, "e31f_C_per_m2": {"r²SCAN+rVV10": -1.88, "r²SCAN": -1.74, "PBEsol": -1.63, "LDA": -1.8}, "thickness_coupling_kt2_percent": {"r²SCAN+rVV10": 18.2, "r²SCAN": 15.9, "PBEsol": 13.7, "LDA": 15.7}, "C33_GPa": {"r²SCAN+rVV10": 146, "r²SCAN": 149, "PBEsol": 150, "LDA": 159}, "C11_GPa": {"r²SCAN+rVV10": 170, "r²SCAN": 171, "PBEsol": 167, "LDA": 180}, "C12_GPa": {"r²SCAN+rVV10": 116, "r²SCAN": 113, "PBEsol": 110, "LDA": 121}, "C13_GPa": {"r²SCAN+rVV10": 104, "r²SCAN": 102, "PBEsol": 100, "LDA": 111}, "C44_GPa": {"r²SCAN+rVV10": 30, "r²SCAN": 32, "PBEsol": 30, "LDA": 31}, "sound_speed_along_c_km_per_s": {"r²SCAN+rVV10": 6.03, "r²SCAN": 6.05, "PBEsol": 5.97, "LDA": 6.09}, "gap_eV": {"r²SCAN+rVV10": 1.9, "r²SCAN": 1.94, "PBEsol": 1.43, "LDA": 1.52, "HSE06": 3.19}, "lattice_constants_A": {"r²SCAN+rVV10": [3.337, 5.278], "r²SCAN": [3.344, 5.305], "PBEsol": [3.331, 5.313], "LDA": [3.291, 5.24]}, "what_explains_them_in_r²SCAN+rVV10": {"c_over_a": 1.582, "mean_u": 0.3867, "least_and_most_buckling_of_a_column_A": [0.32, 0.7], "volume_per_cation_site_A3": 25.45, "density_g_per_cm3": 4.898, "by_element": {"Zn": {"coordination": 4.0, "bond_A": 1.973, "bader_charge_e": 1.27, "born_charge_11_33_e": [2.03, 2.06], "shift_against_O_pm_per_MV_per_cm": 0.31, "shift_against_O_pm_per_percent_of_strain": 1.02}, "Ca": {"coordination": 4.1, "bond_A": 2.212, "bader_charge_e": 1.53, "born_charge_11_33_e": [2.26, 2.34], "shift_against_O_pm_per_MV_per_cm": 0.57, "shift_against_O_pm_per_percent_of_strain": 3.38}, "O": {"coordination": 3.7, "bond_A": 2.006, "bader_charge_e": -1.33, "born_charge_11_33_e": [-2.09, -2.13]}}, "mean_stress_in_the_plane_GPa": -1.3, "effective_polar_frequency_11_33_per_cm": [399, 348], "ions'_part_of_the_permittivity_33": {"linear": 5.86, "between fields of ±1 MV/cm": 5.87}, "with_the_ions_clamped": {"e33_C_per_m2": -0.58, "C33_GPa": 261}, "ions'_part_of_e33_C_per_m2": {"linear": 2.26, "between strains of ±0.5%": 2.25}}}}, "changes": {"from": "ZnO with Ca on 25% of the cation sites, as a (0001) film at 0% biaxial strain", "the wurtzite phase's static permittivity along c": {"r²SCAN+rVV10": -0.51, "r²SCAN": -0.55, "PBEsol": -0.57, "LDA": -0.54, "methods_agree_on_the_sign": "yes"}, "the wurtzite phase's e33, in C/m²": {"r²SCAN+rVV10": -0.14, "r²SCAN": -0.19, "PBEsol": -0.23, "LDA": -0.23, "methods_agree_on_the_sign": "yes"}, "the wurtzite phase's d33 with its plane clamped, in pm/V": {"r²SCAN+rVV10": -1.88, "r²SCAN": -2.35, "PBEsol": -2.92, "LDA": -2.68, "methods_agree_on_the_sign": "yes"}, "the wurtzite phase's thickness coupling kt², in %": {"r²SCAN+rVV10": -2.9, "r²SCAN": -3.8, "PBEsol": -4.6, "LDA": -4.5, "methods_agree_on_the_sign": "yes"}, "the wurtzite phase's C33, in GPa": {"r²SCAN+rVV10": 10, "r²SCAN": 13, "PBEsol": 16, "LDA": 16, "methods_agree_on_the_sign": "yes"}}, "r²SCAN+rVV10_structure_of_the_wurtzite_phase": {"cell_A": [[10.01, 0.0, 0.0], [0.0, 11.559, 0.0], [0.0, 0.0, 10.556]], "fractional_positions": {"Zn": "0.0037 0.0082 0.9959; 0.1654 0.2508 0.0019; 0.9987 0.1638 0.2506; 0.1623 0.4121 0.2410; 0.9888 0.0032 0.5013; 0.1468 0.2545 0.5013; 0.9918 0.1701 0.7518; 0.1603 0.4155 0.7548; 0.0006 0.4954 0.9943; 0.0017 0.6740 0.2548; 0.1512 0.9233 0.2614; 0.9910 0.4976 0.5046; 0.1529 0.7514 0.5070; 0.9846 0.6600 0.7389; 0.1585 0.9208 0.7418; 0.3265 0.1797 0.2695; 0.5107 0.4089 0.2673; 0.5112 0.2448 0.4981; 0.3329 0.4961 0.0108; 0.4959 0.7496 0.9932; 0.5116 0.9250 0.2617; 0.5085 0.7472 0.5059; 0.5053 0.9122 0.7418; 0.8371 0.2463 0.9977; 0.6744 0.1583 0.2637; 0.6783 0.9949 0.5091; 0.8332 0.2497 0.5067; 0.6759 0.1613 0.7461; 0.8416 0.4155 0.7573; 0.6665 0.5038 0.9950; 0.8337 0.7450 0.9960; 0.8410 0.9206 0.2511; 0.6820 0.5043 0.5090; 0.8321 0.7505 0.4983; 0.6795 0.6726 0.7551; 0.8470 0.9135 0.7452", "Ca": "0.1336 0.7561 0.9865; 0.3336 0.9979 0.0256; 0.5109 0.2630 0.0173; 0.3333 0.9946 0.4768; 0.3231 0.1587 0.7428; 0.5110 0.4161 0.7323; 0.3260 0.6744 0.2369; 0.3214 0.4929 0.4797; 0.3300 0.6700 0.7508; 0.6820 0.9889 0.9887; 0.8446 0.4124 0.2428; 0.6672 0.6743 0.2394", "O": "0.9995 0.0053 0.1851; 0.1623 0.2466 0.1925; 0.9918 0.1642 0.4385; 0.1328 0.4079 0.4250; 0.9979 0.0096 0.6877; 0.1426 0.2584 0.6871; 0.0021 0.1712 0.9402; 0.1680 0.4161 0.9460; 0.0215 0.5171 0.1797; 0.1476 0.7697 0.1936; 0.9946 0.6614 0.4425; 0.1380 0.9096 0.4448; 0.0001 0.4972 0.6911; 0.1406 0.7557 0.6967; 0.9694 0.6460 0.9231; 0.1606 0.9354 0.9263; 0.3307 0.0065 0.2433; 0.5044 0.2417 0.2276; 0.3260 0.1908 0.4582; 0.5231 0.4129 0.4568; 0.3338 0.9746 0.6861; 0.5148 0.2323 0.6840; 0.3296 0.1760 0.9531; 0.4979 0.4379 0.9397; 0.3398 0.4798 0.2078; 0.4968 0.7778 0.1774; 0.3296 0.6862 0.4558; 0.5275 0.9065 0.4447; 0.3158 0.4909 0.6868; 0.5202 0.7484 0.6913; 0.3288 0.6622 0.9706; 0.4964 0.9057 0.9269; 0.6731 0.9997 0.2000; 0.8320 0.2305 0.1850; 0.6752 0.1585 0.4506; 0.8320 0.4116 0.4518; 0.6771 0.9943 0.6992; 0.8325 0.2542 0.6940; 0.6801 0.1707 0.9314; 0.8318 0.4128 0.9501; 0.6543 0.4905 0.1822; 0.8512 0.7616 0.1818; 0.6703 0.6636 0.4483; 0.8350 0.9129 0.4387; 0.6960 0.5133 0.6958; 0.8339 0.7549 0.6842; 0.6651 0.6701 0.9478; 0.8665 0.9011 0.9309"}}, "run_times": ["one phase's search with PET-MAD, and its r²SCAN+rVV10 relaxations in our DFT code, 2 runs (96 atoms): 131 to 190 s each on 8 vCPUs (AMD EPYC, Intel Xeon).", "one phase's r²SCAN+rVV10 relaxations in our DFT code as a clamped film, with starts and steps from PET-MAD (96 atoms): 194 s on 8 vCPUs (Intel Xeon).", "r²SCAN+rVV10 relaxations and responses to fields and strains, for 1 phase, in our DFT code (96 atoms): 3,226 s on 16 vCPUs (AMD EPYC).", "the phases relaxed again in r²SCAN, in our DFT code, with steps from PET-MAD (96 atoms): 177 s on 8 vCPUs (Intel Xeon).", "r²SCAN relaxations and responses to fields and strains, for 1 phase, in our DFT code (96 atoms): 74 s on one H100.", "the phases relaxed again in PBEsol, in our DFT code, with steps from PET-MAD (96 atoms): 162 s on 8 vCPUs (Intel Xeon).", "PBEsol relaxations and responses to fields and strains, for 1 phase, in our DFT code (96 atoms): 63 s on one H100.", "the phases relaxed again in LDA, in our DFT code, with steps from PET-MAD (96 atoms): 192 s on 8 vCPUs (Intel Xeon).", "LDA relaxations and responses to fields and strains, for 1 phase, in our DFT code (96 atoms): 61 s on one H100.", "HSE06 single points in our DFT code, with a search for lower electronic states (96 atoms): 12 s on one H100."]}